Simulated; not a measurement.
{"material": "amorphous Zr₇₂Lu₁₅Si₁₃ oxide", "family": "amorphous high-κ oxides", "design": {"base": "Zr", "second": "Si", "second_percent": 13, "third": "Lu", "third_percent": 15, "fourth": null, "fourth_percent": 0, "nitrogen": 0}, "nominal_atomic_percent": {"Lu": 5.13, "O": 65.81, "Si": 4.44, "Zr": 24.62}, "method": "One cell of this glass, which learned potentials quenched from the melt and DFT then relaxed. One cell's values scatter about the glass's. Springs kept the hot anions from pairing. So fast a quench leaves more disorder than a real glass has, and the composition may really crystallise or unmix. VASP then calculated the cells in r²SCAN+rVV10 at one k-point, without spin. A cell counts as relaxed if no force is over 0.15 eV/Å. A learned potential proposes how the ions follow a strain or a field, and directions in which it slides are pinned. That can leave one cell's modulus a fifth too high. The moduli are Voigt's averages, an upper bound. Neighbours are counted within 1.32 times the cation's usual distance to its three nearest anions, and their means are over the cations. The mean bond length averages each kind of bond's median. The formation energy is from the elements' crystals and molecules, whose runs had their own cutoff and k-meshes, with no correction. The electrons' responses are plain r²SCAN's. The spectrum is of independent electrons on a finer mesh, with the empty bands raised by HSE06's shift. Tauc's line is fitted where α is 30,000 to 200,000 per cm, and no gap is given where it ends well below the cells' lowest transitions. The index is at 633 nm, from ε∞ in a finite field, with that spectrum's dispersion.", "check_against_measurements": {"summary": "Against measurements on dense films and bulk glasses of oxides and oxynitrides, this method's mean error, and its root-mean-square error in a change, were: density 1% low and 5% (45 cases); Young's modulus 18% low and 21% (29 cases); index 1% high and 3% (34 cases); dielectric constant κ 3% low and 37% (76 cases); Tauc gap 13% low and 23% (31 cases, and 1 with no value). Over amorphous materials of all sorts, they were 1% high and 2% for 50 bond lengths, and 1% high and 13% for 53 coordination numbers. No formation energy or thermal conductivity was compared.", "properties": {"density": {"bar": "met", "least_change_taken_as_resolved": "12%"}, "Young's modulus": {"bar": "missed, with an error in a change of 21% (23% among films), against a bar of 11% and 64% for predicting no change", "least_change_taken_as_resolved": "26%"}, "refractive index": {"bar": "missed, with an error in a change of 4.1% among films, against a bar of 3.5% and 19% for predicting no change", "least_change_taken_as_resolved": "7%"}, "dielectric constant κ": {"bar": "missed, with an error in a change of 37% (45% among films), against a bar of 15% and 90% for predicting no change", "least_change_taken_as_resolved": "57%"}, "Tauc gap": {"bar": "missed, with an error in a change of 23%, against a bar of 9% and 39% for predicting no change", "least_change_taken_as_resolved": "26%"}, "mean bond length": {"bar": "missed, with an error in a change of 2.7% among films, against a bar of 2% and 22% for predicting no change", "least_change_taken_as_resolved": "4%"}, "mean coordination number": {"bar": "missed, with an error in a change of 13% (15% among films), against a bar of 10% and 69% for predicting no change", "least_change_taken_as_resolved": "17%"}}}, "known_limit": "In the comparison with measurements, five of nine films with much La or Zr had a calculated κ of 1.6 to 1.8 times the measured one, though two of LaLuO₃ had a third too little. So a rise in κ that comes from adding either may not be real.", "atoms_in_the_cell": {"Lu": 4, "O": 66, "Si": 5, "Zr": 25}, "density_g_per_cm3": 5.593, "youngs_modulus_gpa": 120.541, "mean_coordination": 6.088, "mean_bond_length_angstrom": 2.095, "formation_energy_ev_per_atom": -3.579, "bulk_modulus_gpa": 100.468, "shear_modulus_gpa": 46.361, "failures": [], "structure_from_the_learned_potential": {"cubic_cell_side_angstrom": 10.758, "positions_angstrom": {"Lu": [[4.867, 2.822, 5.968], [5.916, 9.814, 1.894], [8.503, 0.159, 10.067], [6.784, 6.862, 3.385]], "O": [[3.119, 3.832, 2.007], [0.985, 2.176, 5.675], [5.756, 3.093, 1.143], [5.711, 8.629, 10.256], [6.489, 0.135, 9.236], [8.627, 7.897, 4.324], [6.076, 4.418, 6.939], [9.94, 1.271, 8.953], [7.034, 7.787, 1.493], [7.538, 7.337, 6.783], [3.484, 4.246, 10.046], [2.122, 6.228, 2.179], [7.846, 2.375, 10.43], [10.073, 1.878, 0.89], [5.945, 3.206, 3.947], [1.089, 9.198, 0.594], [8.383, 9.399, 8.468], [0.262, 6.849, 10.195], [3.682, 0.753, 5.937], [9.819, 8.943, 6.218], [7.6, 0.295, 1.324], [9.281, 8.995, 0.12], [2.139, 6.416, 7.768], [9.15, 1.016, 6.432], [5.95, 8.79, 3.818], [1.686, 0.942, 7.995], [4.126, 1.638, 8.905], [2.442, 8.915, 7.609], [4.997, 6.928, 7.893], [4.636, 6.402, 2.646], [5.063, 0.534, 3.495], [3.547, 6.204, 5.014], [8.471, 4.377, 8.82], [5.731, 5.9, 0.035], [10.392, 7.467, 2.089], [0.18, 1.629, 3.349], [2.038, 1.553, 0.056], [0.177, 9.174, 8.7], [7.594, 7.092, 9.592], [3.103, 6.913, 10.454], [9.221, 4.751, 0.555], [4.659, 0.748, 0.928], [7.219, 4.926, 2.288], [9.53, 4.138, 6.234], [3.371, 3.029, 4.385], [5.94, 3.67, 9.407], [3.916, 8.987, 1.792], [8.019, 0.413, 4.135], [3.098, 9.848, 9.891], [0.616, 3.638, 8.393], [10.023, 9.941, 2.482], [8.614, 3.006, 3.535], [0.536, 4.224, 2.862], [6.374, 1.217, 6.053], [3.675, 8.875, 5.059], [4.964, 9.471, 7.186], [1.841, 9.68, 3.168], [0.885, 10.324, 5.513], [2.613, 1.3, 2.549], [0.878, 3.954, 0.114], [3.451, 3.753, 7.447], [1.33, 7.448, 4.478], [9.859, 6.391, 7.561], [7.515, 5.189, 4.774], [1.098, 4.779, 5.271], [7.337, 9.715, 6.048]], "Si": [[8.351, 8.391, 5.828], [10.382, 8.88, 1.279], [7.819, 0.567, 5.719], [7.325, 4.025, 3.648], [6.516, 7.348, 0.047]], "Zr": [[3.109, 7.913, 3.36], [9.521, 7.772, 9.054], [4.698, 4.932, 8.476], [3.771, 5.577, 0.964], [0.16, 5.682, 1.16], [9.016, 1.046, 2.526], [0.647, 5.203, 7.171], [2.712, 10.447, 1.134], [3.407, 10.697, 8.006], [2.35, 2.799, 9.201], [9.811, 3.143, 9.796], [3.527, 7.517, 6.628], [2.05, 0.911, 4.589], [6.46, 8.805, 8.36], [10.696, 0.018, 7.389], [4.553, 2.309, 2.572], [1.135, 2.544, 1.637], [5.287, 10.171, 5.145], [10.485, 3.284, 4.664], [7.217, 4.28, 0.211], [5.72, 1.732, 10.174], [0.07, 8.852, 4.265], [2.54, 4.876, 3.857], [1.922, 8.176, 9.511], [7.989, 5.167, 6.975]]}}, "structure_relaxed_by_dft": {"cubic_cell_side_angstrom": 10.744, "positions_angstrom": {"Lu": [[4.832, 2.827, 5.975], [5.93, 9.807, 1.91], [8.503, 0.162, 10.01], [6.757, 6.83, 3.412]], "O": [[3.104, 3.822, 2.0], [0.956, 2.09, 5.72], [5.759, 3.09, 1.149], [5.738, 8.653, 10.286], [6.455, 0.135, 9.183], [8.606, 7.874, 4.313], [6.05, 4.436, 6.952], [9.916, 1.299, 8.871], [7.058, 7.774, 1.524], [7.513, 7.337, 6.766], [3.493, 4.239, 10.054], [2.129, 6.222, 2.165], [7.843, 2.377, 10.399], [10.062, 1.861, 0.873], [5.914, 3.195, 3.944], [1.081, 9.187, 0.575], [8.365, 9.387, 8.424], [0.258, 6.837, 10.171], [3.682, 0.773, 5.959], [9.809, 8.944, 6.191], [7.595, 0.312, 1.277], [9.269, 8.988, 0.105], [2.151, 6.444, 7.777], [9.172, 1.034, 6.291], [5.869, 8.735, 3.846], [1.707, 0.954, 8.017], [4.127, 1.663, 8.908], [2.444, 8.936, 7.602], [5.0, 6.95, 7.919], [4.635, 6.374, 2.655], [5.012, 0.53, 3.503], [3.564, 6.208, 5.024], [8.456, 4.4, 8.825], [5.739, 5.913, 0.047], [10.391, 7.458, 2.09], [0.18, 1.606, 3.356], [2.036, 1.542, 0.068], [0.181, 9.189, 8.66], [7.602, 7.092, 9.588], [3.12, 6.901, 10.429], [9.22, 4.736, 0.566], [4.659, 0.748, 0.937], [7.219, 4.902, 2.296], [9.512, 4.122, 6.243], [3.33, 3.028, 4.384], [5.929, 3.67, 9.404], [3.935, 8.964, 1.779], [7.904, 0.375, 4.057], [3.112, 9.827, 9.887], [0.61, 3.662, 8.386], [9.998, 9.923, 2.477], [8.593, 2.967, 3.558], [0.526, 4.219, 2.877], [6.376, 1.238, 6.04], [3.608, 8.915, 5.065], [4.948, 9.446, 7.163], [1.831, 9.619, 3.127], [0.929, 10.254, 5.489], [2.598, 1.284, 2.547], [0.889, 3.944, 0.11], [3.415, 3.774, 7.46], [1.336, 7.375, 4.468], [9.841, 6.396, 7.524], [7.499, 5.152, 4.787], [1.117, 4.704, 5.3], [7.327, 9.716, 6.025]], "Si": [[8.338, 8.388, 5.818], [10.366, 8.868, 1.27], [7.801, 0.574, 5.654], [7.31, 3.993, 3.651], [6.538, 7.355, 0.068]], "Zr": [[3.144, 7.905, 3.357], [9.523, 7.778, 9.017], [4.685, 4.949, 8.481], [3.776, 5.565, 0.962], [0.169, 5.671, 1.163], [9.005, 1.034, 2.505], [0.666, 5.22, 7.171], [2.71, 10.415, 1.126], [3.432, 10.699, 8.018], [2.336, 2.806, 9.203], [9.795, 3.149, 9.771], [3.537, 7.541, 6.626], [2.053, 0.887, 4.584], [6.439, 8.798, 8.36], [10.719, 0.057, 7.327], [4.531, 2.306, 2.561], [1.132, 2.535, 1.646], [5.265, 10.168, 5.148], [10.463, 3.236, 4.703], [7.213, 4.286, 0.215], [5.722, 1.736, 10.169], [0.082, 8.79, 4.239], [2.518, 4.885, 3.862], [1.925, 8.161, 9.487], [7.973, 5.17, 6.971]]}}, "run_times": ["melt and quench on the learned potential PET-MAD-S 1.6 (with VASP's single points, to correct its pressure), 6 runs (97 to 102 atoms): 4,514 to 10,082 s each on 4 vCPUs (AMD EPYC, Intel Xeon).", "r²SCAN+rVV10 relaxation in VASP, 6 runs (97 to 102 atoms): 947 to 2,059 s each on 16 vCPUs (AMD EPYC, Intel Xeon).", "r²SCAN response to a field in VASP, 4 runs (97 to 102 atoms): 1,706 to 4,691 s each on 16 vCPUs (AMD EPYC, Intel Xeon).", "r²SCAN+rVV10 force constants in VASP, 4 runs (97 to 102 atoms): 717 to 924 s each on 16 vCPUs (AMD EPYC).", "r²SCAN+rVV10 elastic constants in VASP, 6 runs (97 to 102 atoms): 918 to 2,754 s each on 16 vCPUs (AMD EPYC, Intel Xeon).", "HSE06 levels in VASP, 4 runs (97 to 102 atoms): 320 to 583 s each on 16 vCPUs (AMD EPYC).", "r²SCAN optical spectrum in VASP, 4 runs (97 to 102 atoms): 659 to 1,266 s each on 16 vCPUs (AMD EPYC, Intel Xeon)."]}